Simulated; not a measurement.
{"series": "S replaced by F (1/8 for each (1×1) cell), on bare (0001) faces of the class: layered", "what_changes": "the material, and with it the slab's cell and thickness", "about": "These values are gathered from the members' own records, and the series may have further members that aren't given here. A pair of members is compared in the methods that have both. The methods disagree on it if two put it in opposite orders, each by more than any stated margin, and it's otherwise too close to tell if one is within that margin. Signs are counted likewise. A percentage is null where the mean size is within the margin. Agreement between methods doesn't show that they're right.", "quantities": [{"quantity": "the mean energy of S(surface) + HF(g) + 1/2 H₂(g) → F(surface) + H₂S(g), in eV", "methods_and_checks": ["r²SCAN+rVV10, on the lowest structures that a search on learned potentials and DFT's relaxations found. A mean or a change counts from the starting surface. RPBE, rev-vdW-DF2 and HSE06 are single points on the r²SCAN+rVV10 structures and lattice, and of those only rev-vdW-DF2 has dispersion. The cell keeps the untreated lattice, so a modified layer can be strained. Energies have no zero-point, thermal or spin–orbit terms, and none is a barrier. These values haven't been checked against measurements."], "members": [{"member": "a monolayer of MoS₂, at 1.4 per nm²", "note": "The added atoms lie on the surface, and break none of its back bonds.", "r²SCAN+rVV10": 1.98, "RPBE": 1.95, "rev-vdW-DF2": 2.24, "HSE06": 2.13}, {"member": "a monolayer of WS₂, at 1.4 per nm²", "note": "The added atoms lie on the surface, and break none of its back bonds.", "r²SCAN+rVV10": 2.44, "RPBE": 2.27, "rev-vdW-DF2": 2.51, "HSE06": 2.64}], "agreement": {"margin": 0.03, "all methods": {"on_each_member's_sign": {"agree": 2, "disagree": 0}, "on_each_pair's_order": {"agree": 1, "disagree": 0}}, "RPBE against r²SCAN+rVV10": {"on_each_member's_sign": {"agree": 2, "disagree": 0}, "on_each_pair's_order": {"agree": 1, "disagree": 0}, "mean_difference": -0.1, "mean_absolute_difference_as_percent_of_the_mean_size": 4.5, "mean_absolute_difference_in_changes_between_members_as_percent_of_their_mean_size": 30.4}, "rev-vdW-DF2 against r²SCAN+rVV10": {"on_each_member's_sign": {"agree": 2, "disagree": 0}, "on_each_pair's_order": {"agree": 1, "disagree": 0}, "mean_difference": 0.165, "mean_absolute_difference_as_percent_of_the_mean_size": 7.5, "mean_absolute_difference_in_changes_between_members_as_percent_of_their_mean_size": 41.3}, "HSE06 against r²SCAN+rVV10": {"on_each_member's_sign": {"agree": 2, "disagree": 0}, "on_each_pair's_order": {"agree": 1, "disagree": 0}, "mean_difference": 0.175, "mean_absolute_difference_as_percent_of_the_mean_size": 7.9, "mean_absolute_difference_in_changes_between_members_as_percent_of_their_mean_size": 10.9}}}, {"quantity": "the rise of the vacuum level over the slab's inside, in eV", "methods_and_checks": ["r²SCAN+rVV10, on the lowest structures that a search on learned potentials and DFT's relaxations found. A mean or a change counts from the starting surface. RPBE, rev-vdW-DF2 and HSE06 are single points on the r²SCAN+rVV10 structures and lattice, and of those only rev-vdW-DF2 has dispersion. The cell keeps the untreated lattice, so a modified layer can be strained. Energies have no zero-point, thermal or spin–orbit terms, and none is a barrier. These values haven't been checked against measurements."], "members": [{"member": "a monolayer of MoS₂, at 1.4 per nm²", "r²SCAN+rVV10": 0.04, "RPBE": 0.04, "rev-vdW-DF2": 0.04, "HSE06": 0.04}, {"member": "a monolayer of WS₂, at 1.4 per nm²", "r²SCAN+rVV10": 0.08, "RPBE": 0.08, "rev-vdW-DF2": 0.08, "HSE06": 0.08}], "agreement": {"margin": 0.03, "all methods": {"on_each_member's_sign": {"agree": 2, "disagree": 0}, "on_each_pair's_order": {"agree": 1, "disagree": 0}}, "RPBE against r²SCAN+rVV10": {"on_each_member's_sign": {"agree": 2, "disagree": 0}, "on_each_pair's_order": {"agree": 1, "disagree": 0}, "mean_difference": 0.0, "mean_absolute_difference_as_percent_of_the_mean_size": 0.0, "mean_absolute_difference_in_changes_between_members_as_percent_of_their_mean_size": 0.0}, "rev-vdW-DF2 against r²SCAN+rVV10": {"on_each_member's_sign": {"agree": 2, "disagree": 0}, "on_each_pair's_order": {"agree": 1, "disagree": 0}, "mean_difference": 0.0, "mean_absolute_difference_as_percent_of_the_mean_size": 0.0, "mean_absolute_difference_in_changes_between_members_as_percent_of_their_mean_size": 0.0}, "HSE06 against r²SCAN+rVV10": {"on_each_member's_sign": {"agree": 2, "disagree": 0}, "on_each_pair's_order": {"agree": 1, "disagree": 0}, "mean_difference": 0.0, "mean_absolute_difference_as_percent_of_the_mean_size": 0.0, "mean_absolute_difference_in_changes_between_members_as_percent_of_their_mean_size": 0.0}}}]}